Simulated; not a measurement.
{"title": "CH₃Cl breaking its C–Cl bond, on bare GaP(110)", "sort": "an etchant's dissociation", "process": "chemical etching, by neutral molecules or atoms in a vacuum, with no ions, light or solvent", "equation": "the surface + CH₃Cl(g) → CH₃ (on 1 P) + Cl (on 1 Ga)", "notation": "A star marks an atom that is bound to the rest of the solid, a dot a dangling bond, and (g) one molecule or atom in the gas.", "surface": "bare GaP(110).", "molecules": ["CH₃Cl, chloromethane"], "series": [{"series": "A molecule breaks one of its bonds on a bare surface (the surface: bare GaP(110))", "what_changes": "the etchant", "here": "CH₃Cl"}, {"series": "A molecule breaks one of its bonds on a bare surface (the etchant: CH₃Cl)", "what_changes": "the surface and its site", "here": "bare GaP(110)"}], "method": {"slab": "The slab was cut from the bulk crystal, with 5 atomic layers and a bare, relaxed back. The lowest 2 are held. For this record DFT relaxed all but the 24 held atoms of the slab's 60 (Ga₃₀P₃₀), in a periodic cell of 11.53 by 10.87 Å at 90° (1.25 nm²) that is 25 Å high.", "dft": "Plane-wave PAW DFT, with a cutoff of 510 eV (around which the plane waves fade out), a 2×2 mesh of k-points shifted from Γ by 0.5 and 0.5 of a step, Gaussian smearing of 0.01 eV and a dipole correction. Each gas is one molecule in a box, at the same cutoff. Structures were converged on r²SCAN+rVV10's own forces, to 0.03 eV/Å unless a doubt says otherwise, by our optimiser, in which a learned potential only chooses the next point. Each energy is then a single point with a search for lower electronic states, magnetic ones included. The values in HSE06-D3(BJ), rev-vdW-DF2, RPBE and ωB97M-V are such single points on r²SCAN+rVV10's structures, and not those methods' own minima or saddles. RPBE has no dispersion term, so can put a state that dispersion binds, as it does a large adsorbed molecule, far too high.", "search": "Paths were searched with the potential PET-MAD (PET-MAD-S 1.6, learned from r²SCAN without spin), with D3(BJ) added. From 4 choices of reacting atoms it relaxed 109 poses with the bonds half made, tried to climb from 16 of them to saddles, and drove the bonds from 10 other starts, and found 22 paths, repeats included. The choices were of these sorts: with only Cl drawn to Ga; with Cl drawn to Ga and C to P; with Cl drawn to Ga and C to Ga. 4 of the lowest paths were then tried in DFT. The record gives one that runs downhill from the gas if there is one, and otherwise the lowest, preferring those without side reactions. Each saddle has a negative curvature in DFT, and was followed down on both sides. A lower path, or another reaction altogether, may exist. Any barrier between the gas and the path's start wasn't searched for in DFT. Beside those counts, a second search from 39 new starts, with another learned potential, offered DFT one further path. The path that is given came from it. The lowest product was sought from poses of the whole gas, and then by 429 relaxations in another learned potential, with the fragments set down at random sites or as in like cases' products. DFT relaxed 3 of the forms that those searches gave. The times that are listed leave out those searches' runs on the potentials.", "zero_point_terms": "They are harmonic, from the vibrations of 13 atoms at and around the reacting bonds, with all the others held.", "warnings": "The optimiser's points go through the program's interface for dynamics, which can warn of a trajectory's energy whenever the search jumps to an unrelated structure. A real change of electronic state at a given structure shows against its single point, and is then listed as a doubt."}, "known_errors": ["This sort of step hasn't been checked against measurements. Where 17 saddles from the same search were set against experiments, mostly for small molecules on silicon and metals, r²SCAN+rVV10's energy from the gas was off by 0.38 eV on average (70% of their mean size), and too low in 16.", "In a random 44 steps with a whole barrier, a harder search from another seed moved that by a mean 0.04 eV (3%), and lowered no highest saddle by over 0.05 eV, but in two it found only a barrier 0.3 or 0.5 eV (5 or 48%) higher. Of eight with a partial or stray path, it lowered one by 1.05 eV (75% of those barriers' mean). Of 11 with no barrier, it gave a saddle in one. ", "Energies are electronic ones, extrapolated to no smearing, with no zero-point, thermal or entropy terms and no spin–orbit coupling. They hold for this slab and coverage, and the slab's size wasn't varied for this case.", "The usual search tries only some starts, at nearby pairs of sites, so for a dissociation it can miss a much easier route, such as an attack from another side or by a farther atom."], "reacting_bonds": {"mechanism_searched": "One C–Cl bond parts. The halves were drawn towards open atoms of the surface, but are free to end anywhere, or to part further.", "site_and_mechanism": "with Cl drawn to Ga and C to P", "bonds_to_break": ["Cl65–C61"], "pairs_that_the_search_drew_together": ["Ga49–Cl65", "P56–C61"]}, "outcome": "One saddle was found on the path. The lowest product found with no other bond of the gas parted is another form of CH₃ (on 1 P) + Cl (on 1 Ga).", "values": [{"quantity": "barrier", "definition": "The energy of the saddle less that of the adsorbed complex. The path itself starts 0.09 eV above the latter, and no barrier between those two was calculated.", "eV": {"r²SCAN+rVV10": 0.66, "HSE06-D3(BJ)": 0.78, "rev-vdW-DF2": 0.65, "RPBE": 0.83, "ωB97M-V": 0.94}, "agreement": "The slab's 4 methods with dispersion span 0.29 eV, or 44% of r²SCAN+rVV10's value.", "zero_point_term_to_add_eV": {"r²SCAN+rVV10": -0.03}}, {"quantity": "saddle's energy from the gas", "definition": "The energy of the saddle less that of the reactants apart. It's negative where the saddle lies below the gas's level.", "eV": {"r²SCAN+rVV10": 0.07, "HSE06-D3(BJ)": 0.15, "rev-vdW-DF2": 0.16, "RPBE": 0.89, "ωB97M-V": 0.33}, "agreement": "The slab's 4 methods with dispersion agree on the sign, and span 0.26 eV. RPBE, without dispersion, has the same sign as r²SCAN+rVV10.", "zero_point_term_to_add_eV": {"r²SCAN+rVV10": 0.01}}, {"quantity": "reverse barrier", "definition": "The energy of the saddle less that of the path's end.", "eV": {"r²SCAN+rVV10": 1.92, "HSE06-D3(BJ)": 2.05, "rev-vdW-DF2": 1.81, "RPBE": 1.91, "ωB97M-V": 2.13}, "agreement": "The slab's 4 methods with dispersion span 0.32 eV, or 17% of r²SCAN+rVV10's value.", "zero_point_term_to_add_eV": {"r²SCAN+rVV10": -0.02}}, {"quantity": "largest rise", "definition": "Each method's own largest rise from one state to a later one, between the reactants and the products, among the states that it calculated. In r²SCAN+rVV10 it's from the adsorbed complex to the saddle.", "eV": {"r²SCAN+rVV10": 0.66, "HSE06-D3(BJ)": 0.78, "rev-vdW-DF2": 0.65, "RPBE": 0.89, "ωB97M-V": 0.94}, "agreement": "The slab's 4 methods with dispersion span 0.29 eV, or 44% of r²SCAN+rVV10's value.", "zero_point_term_to_add_eV": {"r²SCAN+rVV10": -0.03}}, {"quantity": "adsorption energy", "definition": "The energy of the adsorbed complex less that of the reactants apart. It's negative where the gas binds, before it reacts. Only places near the reacting sites were searched.", "eV": {"r²SCAN+rVV10": -0.59, "HSE06-D3(BJ)": -0.63, "rev-vdW-DF2": -0.5, "RPBE": 0.06, "ωB97M-V": -0.6}, "agreement": "The slab's 4 methods with dispersion agree on the sign, and span 0.13 eV, or 22% of r²SCAN+rVV10's value. RPBE, without dispersion, has the opposite sign to r²SCAN+rVV10.", "zero_point_term_to_add_eV": {"r²SCAN+rVV10": 0.04}}, {"quantity": "reaction energy", "definition": "The energy of the path's end less that of the reactants apart. It's negative where the step releases energy. The product is the minimum in which this path ends, and may not be the lowest.", "eV": {"r²SCAN+rVV10": -1.85, "HSE06-D3(BJ)": -1.9, "rev-vdW-DF2": -1.65, "RPBE": -1.03, "ωB97M-V": -1.8}, "agreement": "The slab's 4 methods with dispersion agree on the sign, and span 0.25 eV, or 14% of r²SCAN+rVV10's value. RPBE, without dispersion, has the same sign as r²SCAN+rVV10.", "zero_point_term_to_add_eV": {"r²SCAN+rVV10": 0.03}}, {"quantity": "reaction energy to the lowest product found", "definition": "The energy of the same bond's splitting, to the lowest product of a separate search over sites and conformers, which a learned potential proposed and DFT relaxed. No path to that product was calculated. This case's series take this value. In it C61 is bonded to H64, H63, H62 and P55; Cl65 is bonded to Ga49.", "eV": {"r²SCAN+rVV10": -2.2, "HSE06-D3(BJ)": -2.26, "rev-vdW-DF2": -1.97, "RPBE": -1.36, "ωB97M-V": -2.2}, "agreement": "The slab's 4 methods with dispersion agree on the sign, and span 0.29 eV, or 13% of r²SCAN+rVV10's value. RPBE, without dispersion, has the same sign as r²SCAN+rVV10."}], "rate_constants": {"about": "log₁₀ of rates in s⁻¹ over one saddle at one site, by harmonic transition-state theory. Each takes its method's energies, and r²SCAN+rVV10's quantum vibrations of the atoms that the zero-point terms cover, with those under 50 cm⁻¹ raised to that. The spread is that of the methods with dispersion. It isn't the whole error, since tunnelling, other paths, anharmonic motion and the other atoms' entropy are left out. None is given where a barrier is too low for the theory, or from a molecule that the method binds by under 3kT. They haven't been checked against measurements, and aren't rates of growth or etching.", "tables": [{"of": "From the gas over the saddle. It's for a free site and an ideal gas at 1 Torr, and holds while adsorbed molecules mostly desorb again. None is given where they would mostly fill the site.", "rates": [{"celsius": 25, "log10_per_second": {"r²SCAN+rVV10": -0.3, "HSE06-D3(BJ)": -1.5, "rev-vdW-DF2": -1.7, "RPBE": -14.0, "ωB97M-V": -4.7}, "spread_in_decades": 4.4}, {"celsius": 250, "log10_per_second": {"r²SCAN+rVV10": 0.6, "HSE06-D3(BJ)": -0.1, "rev-vdW-DF2": -0.2, "RPBE": -7.3, "ωB97M-V": -1.9}, "spread_in_decades": 2.5}, {"celsius": 600, "log10_per_second": {"r²SCAN+rVV10": 1.3, "HSE06-D3(BJ)": 0.8, "rev-vdW-DF2": 0.8, "RPBE": -3.4, "ωB97M-V": -0.2}, "spread_in_decades": 1.5}]}, {"of": "From the adsorbed complex over the saddle. The molecule can desorb instead, so this doesn't rank gases by how readily they react.", "rates": [{"celsius": 25, "log10_per_second": {"r²SCAN+rVV10": 1.1, "HSE06-D3(BJ)": -0.9, "rev-vdW-DF2": 1.2, "RPBE": null, "ωB97M-V": -3.5}, "spread_in_decades": 4.7}, {"celsius": 250, "log10_per_second": {"r²SCAN+rVV10": 5.8, "HSE06-D3(BJ)": 4.6, "rev-vdW-DF2": 5.8, "RPBE": null, "ωB97M-V": 3.1}, "spread_in_decades": 2.7}, {"celsius": 600, "log10_per_second": {"r²SCAN+rVV10": 8.3, "HSE06-D3(BJ)": 7.6, "rev-vdW-DF2": 8.3, "RPBE": null, "ωB97M-V": 6.7}, "spread_in_decades": 1.6}]}, {"of": "Backwards from the path's end over the saddle.", "rates": [{"celsius": 25, "log10_per_second": {"r²SCAN+rVV10": -19.9, "HSE06-D3(BJ)": -22.0, "rev-vdW-DF2": -18.0, "RPBE": -19.7, "ωB97M-V": -23.4}, "spread_in_decades": 5.4}, {"celsius": 250, "log10_per_second": {"r²SCAN+rVV10": -5.9, "HSE06-D3(BJ)": -7.1, "rev-vdW-DF2": -4.8, "RPBE": -5.8, "ωB97M-V": -7.9}, "spread_in_decades": 3.1}, {"celsius": 600, "log10_per_second": {"r²SCAN+rVV10": 1.6, "HSE06-D3(BJ)": 0.9, "rev-vdW-DF2": 2.2, "RPBE": 1.6, "ωB97M-V": 0.4}, "spread_in_decades": 1.8}]}]}, "states": {"about": "All of these are r²SCAN+rVV10's, unless a key names another method. An atom's number is its place in the cell, and a bonded neighbour is any atom within about 1.3 times the sum of the covalent radii, which at a saddle can be a mere contact. Energies count from the surface before the step, with any arriving gas far away. An imaginary wavenumber is from DFT's curvature along a direction that the optimiser's model gave, so its size is a lower limit. Stiff vibrations are the harmonic ones above 1300 cm⁻¹, of the atoms around the reacting bonds alone. A slab's gap and edges are those of the whole thin slab at its k-points, surface states and underside included, so they aren't the material's own. Those points omit Γ, so they can overstate even the slab's gap, and serve only to compare states. Where a molecule has no bound empty level, its LUMO is a state of its box. The dipole is the whole cell's, and is positive where its positive end is on top.", "in_order": [{"state": "the surface before the step", "is": "a minimum", "bonded_neighbours_Å": {"Ga49": "P59 2.31, P55 2.31, P43 2.32", "P56": "Ga52 2.31, Ga50 2.31, Ga39 2.37"}, "bader_charges_e": {"Ga49": 0.84, "P56": -0.8}, "gap_eV": {"r²SCAN+rVV10": 1.84, "HSE06-D3(BJ)": 2.26}, "band_edges_from_the_vacuum_eV": {"r²SCAN+rVV10": {"highest_filled": -5.87, "lowest_empty": -4.03}, "HSE06-D3(BJ)": {"highest_filled": -6.09, "lowest_empty": -3.83}}, "dipole_e_Å": 0.0}, {"state": "the arriving gas", "is": "a molecule of CH₃Cl", "lengths_Å": {"Cl65–C61": 1.78}, "stiff_vibrations_per_cm": [1375, 1478, 1480, 3066, 3168, 3169], "bonded_neighbours_Å": {"C61": "H64 1.09, H63 1.09, H62 1.09, Cl65 1.78", "Cl65": "C61 1.78"}, "bader_charges_e": {"C61": 0.17, "Cl65": -0.3}, "homo_lumo_gap_eV": {"r²SCAN+rVV10": 7.02, "HSE06-D3(BJ)": 7.53}}, {"state": "the adsorbed complex", "is": "a minimum off the path, the lowest that was found with the gas whole, which may lie at another site", "energy_eV": -0.59, "lengths_Å": {"Cl65–C61": 1.8, "Cl65–Ga49": 2.62, "H63–P56": 2.93}, "stiff_vibrations_per_cm": [1361, 1455, 1470, 3047, 3162, 3180], "bonded_neighbours_Å": {"Ga49": "P55 2.33, P59 2.33, P43 2.34, Cl65 2.62", "P56": "Ga52 2.31, Ga50 2.31, Ga39 2.38", "C61": "H62 1.09, H64 1.09, H63 1.09, Cl65 1.80", "H63": "C61 1.09", "Cl65": "C61 1.80, Ga49 2.62"}, "bader_charges_e": {"Ga49": 0.92, "P56": -0.83, "C61": 0.12, "H63": 0.08, "Cl65": -0.3, "sum over the atoms from the gas": 0.04}, "gap_eV": {"r²SCAN+rVV10": 1.85, "HSE06-D3(BJ)": 2.27}, "dipole_e_Å": 0.41}, {"state": "the path's start", "is": "a minimum", "energy_eV": -0.5, "lengths_Å": {"Cl65–C61": 1.8, "Ga49–Cl65": 2.64, "P56–C61": 3.61}}, {"state": "the saddle", "is": "a saddle", "energy_eV": 0.07, "lengths_Å": {"Cl65–C61": 2.14, "Ga49–Cl65": 2.4, "P56–C61": 2.53}, "imaginary_wavenumber_per_cm": 429, "stiff_vibrations_per_cm": [1361, 1394, 3106, 3302, 3314], "bonded_neighbours_Å": {"Ga49": "P59 2.33, P55 2.35, P43 2.41, Cl65 2.40", "P56": "Ga52 2.31, Ga50 2.32, Ga39 2.40", "C61": "H62 1.07, H63 1.08, H64 1.08, Cl65 2.14", "Cl65": "C61 2.14, Ga49 2.40"}, "bader_charges_e": {"Ga49": 0.98, "P56": -0.79, "C61": 0.02, "Cl65": -0.44, "sum over the atoms from the gas": -0.15}, "gap_eV": {"r²SCAN+rVV10": 1.84, "HSE06-D3(BJ)": 2.26}, "dipole_e_Å": 0.09}, {"state": "the path's end", "is": "a minimum", "energy_eV": -1.85, "lengths_Å": {"Cl65–C61": 3.43, "Ga49–Cl65": 2.22, "P56–C61": 1.84}, "stiff_vibrations_per_cm": [1310, 1445, 1461, 3012, 3106, 3119], "bonded_neighbours_Å": {"Ga49": "Cl65 2.22, P59 2.35, P55 2.37, P43 2.41", "P56": "C61 1.84, Ga52 2.34, Ga50 2.36, Ga39 2.42", "C61": "H62 1.09, H64 1.09, H63 1.09, P56 1.84", "Cl65": "Ga49 2.22"}, "bader_charges_e": {"Ga49": 1.07, "P56": -0.11, "C61": -0.57, "Cl65": -0.65, "sum over the atoms from the gas": -1.03}, "gap_eV": {"r²SCAN+rVV10": 1.78, "HSE06-D3(BJ)": 2.22}, "dipole_e_Å": -0.08}]}, "structures": {"about": "Positions in Å of the reacting groups and the atoms that hold them, with the vacuum along +z. The minima and saddles are r²SCAN+rVV10's. The slab is periodic in its plane, so two bonded atoms may be printed a cell apart.", "the path's start": "Ga39 5.76 -2.73 12.03; P43 3.84 -1.36 12.00; Ga49 3.83 0.32 13.63; Ga50 3.85 -5.09 13.46; Ga52 7.71 -5.08 13.47; P55 5.77 1.52 14.11; P56 5.78 -3.97 14.06; P59 1.90 1.56 14.06; C61 4.41 -1.96 16.73; H62 4.07 -2.95 16.44; H63 5.41 -1.77 16.37; H64 4.33 -1.81 17.81; Cl65 3.29 -0.77 15.97", "the saddle": "Ga39 5.74 -2.74 12.02; P43 3.85 -1.32 12.09; Ga49 3.79 0.37 13.82; Ga50 3.80 -5.17 13.44; Ga52 7.80 -5.15 13.46; P55 5.78 1.58 14.09; P56 5.80 -4.12 13.99; P59 1.86 1.63 14.07; C61 4.88 -2.24 15.40; H62 4.04 -2.61 14.84; H63 5.64 -1.64 14.93; H64 5.10 -2.69 16.35; Cl65 3.70 -0.56 16.03", "the path's end": "Ga39 5.74 -2.66 11.97; P43 3.83 -1.31 12.06; Ga49 3.79 0.24 13.90; Ga50 3.70 -5.18 13.49; Ga52 7.88 -5.22 13.41; P55 5.75 1.55 14.12; P56 5.81 -4.19 13.84; P59 1.90 1.62 14.06; C61 6.01 -3.29 15.42; H62 5.18 -2.60 15.58; H63 6.95 -2.72 15.38; H64 6.06 -4.00 16.24; Cl65 3.53 -0.95 15.76"}, "run_times": ["search for the step's paths with the learned potential PET-MAD and D3(BJ) (65 atoms): 386 s on 16 vCPUs (Intel Xeon).", "starts for a second search with the learned potential PET-MAD and D3(BJ) (65 atoms): 209 s on 8 vCPUs (AMD EPYC).", "searches for saddles and their ends with a learned potential, and not DFT (65 atoms): 115 s on one shared H100.", "single points on a second search's paths with the learned potential PET-MAD and D3(BJ) (65 atoms): 16 s on 4 vCPUs (AMD EPYC).", "r²SCAN+rVV10 relaxation, with the learned potential PET-MAD choosing the steps, 6 runs (60 to 65 atoms): 61 to 248 s each on 16 vCPUs (AMD EPYC 9755, Intel Xeon, Intel Xeon 6975P-C).", "r²SCAN+rVV10 single point, with a search for lower electronic states, 9 runs (60 to 65 atoms): 85 to 188 s each on 16 vCPUs (AMD EPYC, AMD EPYC 9755, Intel Xeon, Intel Xeon 6975P-C).", "r²SCAN+rVV10 relaxation of a molecule in the DFT code, with the learned potential PET-MAD choosing the steps (5 atoms): 14 s on 8 vCPUs (AMD EPYC).", "r²SCAN+rVV10 single point of a molecule in the DFT code, with a search for lower electronic states (5 atoms): 18 s on 8 vCPUs (AMD EPYC).", "r²SCAN+rVV10 search for saddles and their ends in the DFT code, with the learned potential PET-MAD choosing the steps (65 atoms): 1,255 s on 16 vCPUs (Intel Xeon).", "rev-vdW-DF2 single point, with a search for lower electronic states, 2 runs (60 to 65 atoms): 38 to 102 s each on 16 vCPUs (AMD EPYC, AMD EPYC 9755).", "RPBE single point, with a search for lower electronic states, 2 runs (60 to 65 atoms): 77 to 92 s each on 16 vCPUs (AMD EPYC 9755, Intel Xeon).", "HSE06-D3(BJ) single point, with a search for lower electronic states, 2 runs (60 to 65 atoms): 19 to 22 s each on one H100.", "ωB97M-V single point, with a search for lower electronic states, 2 runs (60 to 65 atoms): 37 to 42 s each on one H100.", "rev-vdW-DF2 single point of a molecule in the DFT code, with a search for lower electronic states (5 atoms): 15 s on 8 vCPUs (AMD EPYC).", "RPBE single point of a molecule in the DFT code, with a search for lower electronic states (5 atoms): 9 s on 8 vCPUs (AMD EPYC).", "HSE06-D3(BJ) single point of a molecule in the DFT code, with a search for lower electronic states (5 atoms): 23 s on 8 vCPUs (Intel Xeon).", "ωB97M-V single point of a molecule in the DFT code, with a search for lower electronic states (5 atoms): 50 s on 8 vCPUs (AMD EPYC).", "rev-vdW-DF2 single points on 3 structures in the DFT code, with a search for lower electronic states (65 atoms): 335 s on 16 vCPUs (AMD EPYC 9755).", "RPBE single points on 3 structures in the DFT code, with a search for lower electronic states (65 atoms): 201 s on 16 vCPUs (AMD EPYC).", "HSE06-D3(BJ) single points on 3 structures in the DFT code, with a search for lower electronic states (65 atoms): 77 s on one H100.", "ωB97M-V single points on 3 structures in the DFT code, with a search for lower electronic states (65 atoms): 129 s on one H100.", "r²SCAN+rVV10 force constants by finite differences in the DFT code, 4 runs (60 to 65 atoms): 522 to 2,624 s each on 16 vCPUs (Intel Xeon).", "r²SCAN+rVV10 force constants by finite differences in the DFT code (5 atoms): 63 s on 8 vCPUs (AMD EPYC)."]}